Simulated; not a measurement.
{"formula": "La6Fe2Cu", "space_group": "Immm", "property": "magnetic ground state among collinear orders", "method": {"name": "r²SCAN", "program": "dft", "known_error": "On metals of V to Ni other than oxides and halides in our tests, it told rightly whether a magnet has a net moment or is an antiferromagnet in 82 of 96, made strong magnets' net moments 14% too large on average, and gave moments to 13 of 22 that have no magnetic order. Its competing phases and elements may have used any of our builds. Put on one zero, their energies agreed within 0.13 meV per atom in nine of ten, but about one magnetic run in fifty ended in another state."}, "notes": ["The moments are spins alone, and a site's is that within a sphere whose radius is about 0.4 of its atom's shortest bond.", "A label such as La2 counts that element's sites, in the structure's order.", "The polarisation is averaged over about 0.1 eV.", "Moments that are too large can reverse the polarisation's sign, as they do in iron.", "r²SCAN puts the magnetic metals Cr, Fe and Co too low in energy beside many of their compounds, so one that has been made can seem unstable, most of all where that element is among its competing phases.", "In our tests r²SCAN made most magnetic metals' net moments too large, a few by over half. A weak moment can be several times too large, and even a large one may not be real."], "caution": "Some of these results are doubtful; see the notes after them.", "structure": {"cell": {"a": 10.047, "b": 9.879, "c": 10.39}, "sites": [["La", "8l", 0, 0.3116, 0.2395], ["La", "8m", 0.1919, 0, 0.183], ["La", "8n", 0.272, 0.321, 0], ["Fe", "4g", 0, 0.1249, 0], ["Fe", "4i", 0, 0, 0.3919], ["Cu", "2b", 0, 0.5, 0.5], ["Cu", "2d", 0.5, 0, 0.5]], "relaxed_in": "r²SCAN", "starting_structure": "a guess, made by putting other elements into a known structure and scaling its cell"}, "values": {"magnetic_order": "ferrimagnetic", "kind_of_order_is_decided_in_this_method": true, "net_moment_μB_per_formula_unit": 0.26, "magnetisation_T": 0.012, "site_moments_μB": {"La2": -0.08, "La3": 0.13, "Fe1": 2.6, "Fe2": -2.43, "Cu1": 0.05, "Cu2": -0.03}, "spin_polarisation_at_fermi_level_percent": 6, "list_of_orders": [{"order": "the ground state's order (spins opposed in none of the Fe2–Fe2 pairs at 2.25 Å, all of the Fe1–Fe2 pairs at 4.11 Å and all at 6.45 Å)", "energy_meV_per_magnetic_atom": -34}, {"order": "spins opposed in none of the Fe2–Fe2 pairs at 2.25 Å, none of the Fe1–Fe2 pairs at 4.11 Å and all at 6.45 Å", "energy_meV_per_magnetic_atom": -22}, {"order": "spins opposed in none of the Fe2–Fe2 pairs at 2.25 Å, none of the Fe1–Fe2 pairs at 4.11 Å and half at 6.45 Å", "energy_meV_per_magnetic_atom": -14.2}, {"order": "parallel spins", "energy_meV_per_magnetic_atom": 0}, {"order": "spins opposed in all of the Fe2–Fe2 pairs at 2.25 Å, half of the Fe1–Fe2 pairs at 4.11 Å and half at 6.45 Å", "energy_meV_per_magnetic_atom": 128}]}, "ground_state": {"method": "r²SCAN", "program": "dft", "energy_above_hull_meV_per_atom": 122}, "notes_on_the_results": {"notes": ["By their coarse meshes of k-points, the list's energies can be several meV off.", "The crystal's relaxation moved far from the starting structure.", "Spins are parallel out to 2.47 Å, and opposed in all of the Fe1–Fe2 pairs at 4.25 Å.", "This is the lowest state found from 14 collinear starts. The list's distances and energies, per Fe, are from rougher runs with fewer k-points, on the structure relaxed from parallel spins. With the two compared states relaxed and with the full k-points, this state lies 63 meV per Fe below parallel spins. The list leaves out further states, from −6.6 up."]}}